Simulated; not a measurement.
{"formula": "LaNbO4", "space_group": "C2/c", "property": "a calculation that gave no result", "of": {"calculation": "band gap's change with temperature"}, "method": {"name": "the non-adiabatic theory of Allen, Heine and Cardona, with r²SCAN's electrons and harmonic phonons from displaced atoms in a supercell", "program": "VASP 6.6.1, and our DFT code for the ground state and the response to a field"}, "notes": ["The remaining notes are on the crystal's structure and ground state.", "In a wide-gap oxide of Ti, V, Nb, Ta, Mo or W, the gap in r²SCAN is typically 0 to 15% below the measured edge of absorption, by our tests."], "structure": {"cell": {"a": 7.401, "b": 11.563, "c": 5.241, "beta": 131.53}, "sites": [["La", "4e", 0, 0.1287, 0.25], ["Nb", "4e", 0, 0.6069, 0.25], ["O", "8f", 0.1497, 0.2949, 0.6602], ["O", "8f", 0.2386, 0.4665, 0.179]], "relaxed_in": "r²SCAN", "starting_structure": "a measured one from the Crystallography Open Database"}, "ground_state": {"method": "r²SCAN", "program": "our DFT code", "energy_above_hull_meV_per_atom": 0, "magnetic_order": "none"}, "notes_on_the_results": {"notes": ["In VASP's runs for the vibrations, its electrons didn't reach self-consistency within our tolerance and number of steps."]}, "run_times": {"this_calculation": ["Our DFT code, r²SCAN single point (12 atoms, 60 k-points): 5 s on 4 vCPUs (AMD EPYC).", "Our DFT code, r²SCAN DFPT permittivity and Born charges with their ground state (12 atoms, 60 k-points, further k-points of its own for the field's response): 8 s on 16 vCPUs (AMD EPYC).", "The learned potential PET-MAD, relaxation, and quasi-harmonic phonons in supercells (12-atom unit cell): 3.9 min on 4 vCPUs (Intel Xeon).", "The learned potential PET-OMat, relaxation, and quasi-harmonic phonons in supercells (12-atom unit cell): 2.5 min on 4 vCPUs (Intel Xeon)."]}}